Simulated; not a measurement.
{"material": "amorphous SiO₂/largely crystalline HfO₂ with an oxide layer of Te", "family": "dipole layers between amorphous silica and largely crystalline hafnia", "design": {"dopant": "Te", "codopant": null, "share": 50}, "added_cations_1e14_per_cm2": {"Te": 7.26}, "method": "Learned potentials made this structure. NEP89 quenched the two films, and PET-MAD relaxed them, and then, with every mass set to 25 u, melted the middle of the stack at 5000 K, held it at 3200 K for 4.5 ps, cooled it to 1400 K in 9 ps and then to 100 K, and relaxed it. r²SCAN at 500 eV (PAW, Γ point, dipole correction) then relaxed it for up to 12 steps, towards 0.12 eV/Å. Atoms tagged 0 stayed where the potentials put them, and those tagged 2 moved as one body. The undoped stacks' and crystalline oxides' values were calculated beforehand in the DFT code, with the same PAW files. A threshold shift is the vacuum step of a blank, which is the same stack with a layer of HfO₂, less this stack's.", "check_against_measurements": "This method missed its check: for six elements, differences between mean shifts were 0.32 V off, where 0.25 was allowed and predicting no change gives 0.44. That supports a large change's direction, and not its size. The other quantities are unchecked. No measured shift was compared for Te.", "limits": "There is no silicon channel, gate metal or fixed charge, and the layer was put at the interface by hand. The potentials have no explicit long-range electrostatics. PET-MAD's energies favour large dipoles more than r²SCAN's do, so it probably exaggerates differences between layers. The slab's free faces can set its gap. The melt's height is fixed by an assumed volume for each oxide, which the added thickness mostly repeats.", "note": "This is one small glass. Its step scatters from glass to glass by 0.6 to 1.2 V, depending on the layer, so only the mean of many is a prediction. A state's shares are as the DFT code divides it among the atoms, and another division would give other shares.", "zero_of_the_shifts": "The blank only adds HfO₂ to HfO₂, which should shift nothing, yet its vacuum step lies 0.26 ± 0.05 V from that of the stack with no layer, for an unknown cause. So the zero of these shifts is unsure by about that much, and those from the blank were mostly more negative than the measured ones.", "threshold_shift_of_all_cells_V": {"mean": -0.907, "standard_error": 0.072, "cells": 128, "mean_from_the_stack_with_no_layer": -0.642}, "r2SCAN": {"vacuum_step_hafnia_less_silica_eV": -1.06, "slab_gap_eV": 3.454, "highest_filled_state_shares": {"O": 0.84, "Si": 0.04, "Hf": 0.01, "Te": 0.11}, "lowest_empty_state_shares": {"O": 0.44, "Si": 0.02, "Hf": 0.03, "Te": 0.51}, "threshold_shift_V": -0.485, "largest_force_left_eV_per_angstrom": 0.952, "dopants": {"Te": {"effective_coordination_number": 3.18, "oxygen_bond_angstrom": 1.927, "share_of_its_oxygens_on_Si": 0.12, "share_of_its_oxygens_on_Hf": 0.8}}, "Si_O_Si_bridges": 45, "oxygens_on_one_Si": 6, "O_O_bonds": 0}, "structure_from_the_learned_potentials": {"cell_angstrom": [10.5, 10.5, 30.0], "elements": "O Si Si Si O O O Si O O O O O O O Si O O Si Si O O Si O O Si O O Si O Si O Si O Si O O O Si O O O O O Si Si O O O Si O O O O Si O O Si O O O O O Si O Si O Si Si Si O O O O O Hf O Hf O O Hf Hf Hf Hf Hf O O O Hf O O O O Hf O Hf O O O O O O O O O O O O O Hf O Hf Hf O Hf Hf O O O O Hf Hf O O O Hf O O Hf O Hf Hf Hf O O O Hf O O O O Hf O O O O Te O O O O O O Te O Te O O Te O O O O O Te Te Te Te", "tags": "111010100110101011000100100011101000011111101111011010101000010100111010111121111111212121222221221212221222122122211111211122211122221122122121111111111111111111111111", "positions_angstrom": [[10.15, 7.287, 13.058], [6.441, 9.862, 10.253], [1.081, 7.14, 12.3], [6.634, 8.382, 7.424], [8.241, 2.561, 13.142], [3.826, 2.789, 8.739], [7.538, 0.369, 10.898], [9.465, 2.589, 8.192], [0.504, 2.255, 7.728], [7.394, 7.081, 12.785], [0.913, 7.552, 10.715], [0.215, 10.23, 7.686], [6.103, 8.7, 11.291], [9.564, 5.928, 6.005], [5.078, 0.265, 10.311], [0.152, 10.073, 6.05], [0.691, 3.1, 11.507], [7.695, 4.327, 11.159], [8.408, 1.641, 5.755], [4.251, 2.934, 7.2], [5.741, 6.997, 7.426], [3.736, 9.996, 12.531], [5.97, 5.375, 7.347], [7.142, 5.053, 6.283], [5.732, 6.129, 10.938], [5.689, 0.572, 6.017], [8.088, 7.968, 6.881], [10.138, 7.206, 8.315], [0.042, 1.801, 10.799], [1.398, 5.536, 12.335], [6.326, 4.729, 10.394], [8.391, 1.663, 7.39], [3.806, 3.12, 10.295], [6.766, 9.087, 8.866], [2.854, 0.858, 6.063], [1.548, 0.157, 5.391], [4.211, 0.313, 5.347], [1.147, 0.97, 9.911], [10.345, 6.675, 9.813], [7.977, 1.747, 16.953], [5.279, 3.552, 10.769], [7.924, 8.3, 16.885], [2.806, 4.341, 10.543], [4.683, 4.481, 6.9], [8.826, 7.463, 12.123], [3.633, 8.634, 13.432], [4.957, 7.087, 17.193], [9.385, 2.304, 9.77], [3.076, 2.492, 6.138], [7.843, 4.037, 12.752], [0.432, 5.158, 9.854], [6.43, 4.784, 8.783], [8.97, 6.69, 10.684], [9.149, 4.119, 7.796], [5.973, 7.297, 12.021], [2.651, 0.53, 7.673], [4.712, 7.467, 12.999], [9.586, 7.378, 6.782], [9.504, 0.503, 5.357], [8.792, 3.213, 5.356], [6.974, 1.133, 5.166], [3.368, 1.89, 11.271], [6.045, 9.573, 6.512], [4.396, 0.716, 11.717], [5.433, 1.809, 7.054], [8.686, 4.574, 6.302], [9.956, 0.835, 11.917], [8.573, 0.001, 12.127], [1.302, 4.525, 11.07], [1.196, 0.878, 8.307], [8.91, 8.994, 11.704], [10.424, 8.464, 5.884], [8.367, 2.585, 21.143], [4.888, 7.764, 21.158], [1.37, 2.558, 21.161], [4.811, 6.454, 19.431], [10.124, 1.181, 23.018], [3.106, 3.97, 20.699], [1.345, 7.863, 21.276], [9.974, 5.139, 18.896], [8.478, 1.207, 19.46], [10.161, 3.902, 20.657], [10.21, 9.073, 20.681], [6.681, 9.202, 20.724], [6.624, 4.96, 24.407], [3.748, 8.844, 15.009], [4.876, 8.912, 24.771], [10.426, 0.612, 15.213], [4.876, 7.544, 23.301], [1.565, 1.488, 17.44], [3.12, 3.71, 22.821], [6.624, 6.428, 23.012], [10.128, 3.71, 22.824], [10.124, 4.959, 24.41], [3.122, 1.181, 23.016], [1.261, 1.193, 19.504], [4.871, 3.663, 24.772], [1.377, 8.909, 24.773], [3.957, 4.676, 16.038], [10.123, 6.429, 23.016], [1.368, 10.295, 20.946], [1.376, 3.662, 24.784], [1.373, 0.852, 24.833], [8.374, 0.855, 24.832], [6.43, 2.311, 15.144], [8.37, 6.107, 24.83], [6.631, 3.708, 22.824], [4.875, 0.853, 24.825], [4.86, 2.505, 21.052], [4.875, 2.294, 23.3], [6.632, 8.957, 22.818], [8.645, 1.6, 14.876], [1.373, 7.544, 23.298], [1.373, 6.105, 24.831], [8.375, 7.546, 23.299], [2.916, 3.339, 17.136], [2.991, 7.498, 19.325], [3.406, 5.003, 18.823], [3.108, 10.465, 19.193], [1.411, 5.06, 20.529], [10.124, 10.206, 24.404], [3.026, 8.944, 20.717], [3.039, 2.502, 19.22], [2.132, 6.962, 16.833], [3.126, 6.43, 23.016], [6.626, 10.209, 24.403], [10.126, 8.958, 22.817], [2.625, 2.223, 15.291], [6.65, 4.015, 20.678], [8.358, 7.802, 20.99], [1.373, 2.296, 23.307], [8.376, 2.298, 23.305], [3.123, 10.205, 24.403], [8.379, 3.664, 24.782], [6.927, 2.673, 19.113], [8.383, 10.355, 20.984], [3.123, 4.958, 24.408], [6.628, 1.18, 23.013], [5.436, 1.452, 12.785], [4.876, 6.106, 24.834], [8.378, 8.912, 24.774], [1.491, 6.054, 18.613], [3.123, 8.957, 22.816], [4.93, 10.293, 20.907], [8.208, 4.978, 16.235], [4.874, 2.38, 17.322], [9.737, 4.973, 15.22], [9.979, 3.124, 15.166], [8.426, 5.158, 20.827], [10.127, 2.469, 19.266], [4.816, 5.057, 21.004], [6.287, 4.327, 13.326], [2.178, 8.004, 13.054], [6.326, 8.958, 17.36], [6.19, 8.03, 19.079], [6.642, 3.173, 17.152], [6.957, 10.335, 18.889], [10.333, 7.567, 19.21], [8.639, 6.484, 19.285], [8.909, 5.045, 13.427], [10.122, 10.456, 19.105], [8.127, 0.066, 13.668], [6.47, 5.274, 19.112], [1.36, 4.473, 17.362], [4.652, 1.17, 19.504], [3.679, 6.66, 15.813], [5.112, 2.955, 13.94], [1.713, 0.61, 15.757]]}, "structure_after_r2SCAN": {"cell_angstrom": [10.5, 10.5, 30.0], "elements": "O Si Si Si O O O Si O O O O O O O Si O O Si Si O O Si O O Si O O Si O Si O Si O Si O O O Si O O O O O Si Si O O O Si O O O O Si O O Si O O O O O Si O Si O Si Si Si O O O O O Hf O Hf O O Hf Hf Hf Hf Hf O O O Hf O O O O Hf O Hf O O O O O O O O O O O O O Hf O Hf Hf O Hf Hf O O O O Hf Hf O O O Hf O O Hf O Hf Hf Hf O O O Hf O O O O Hf O O O O Te O O O O O O Te O Te O O Te O O O O O Te Te Te Te", "tags": "111010100110101011000100100011101000011111101111011010101000010100111010111121111111212121222221221212221222122122211111211122211122221122122121111111111111111111111111", "positions_angstrom": [[9.97, 7.124, 13.003], [6.348, 9.861, 10.203], [0.953, 7.058, 12.324], [6.634, 8.382, 7.424], [8.144, 2.468, 13.213], [3.826, 2.789, 8.739], [7.462, 0.358, 10.808], [9.465, 2.589, 8.192], [0.504, 2.255, 7.728], [7.272, 7.07, 12.698], [0.823, 7.48, 10.743], [0.215, 10.23, 7.686], [5.973, 8.739, 11.277], [9.564, 5.928, 6.005], [4.966, 0.222, 10.137], [0.152, 10.073, 6.05], [0.651, 3.046, 11.539], [7.542, 4.366, 11.371], [8.408, 1.641, 5.755], [4.251, 2.934, 7.2], [5.741, 6.997, 7.426], [3.46, 9.844, 12.224], [5.97, 5.375, 7.347], [7.142, 5.053, 6.283], [5.619, 6.146, 10.891], [5.689, 0.572, 6.017], [8.088, 7.968, 6.881], [10.138, 7.206, 8.315], [-0.006, 1.765, 10.798], [1.327, 5.466, 12.363], [6.272, 4.741, 10.415], [8.391, 1.663, 7.39], [3.774, 3.114, 10.288], [6.766, 9.087, 8.866], [2.854, 0.858, 6.063], [1.548, 0.157, 5.391], [4.211, 0.313, 5.347], [1.113, 0.951, 9.91], [10.286, 6.616, 9.797], [7.563, 1.054, 16.914], [5.242, 3.542, 10.755], [7.191, 8.125, 16.415], [2.757, 4.316, 10.553], [4.683, 4.481, 6.9], [8.7, 7.406, 12.022], [3.473, 8.641, 13.36], [4.479, 6.477, 17.03], [9.363, 2.316, 9.769], [3.076, 2.492, 6.138], [7.564, 3.919, 12.945], [0.383, 5.103, 9.861], [6.43, 4.784, 8.783], [8.867, 6.605, 10.597], [9.149, 4.119, 7.796], [5.833, 7.32, 11.985], [2.651, 0.53, 7.673], [4.563, 7.46, 12.962], [9.586, 7.378, 6.782], [9.504, 0.503, 5.357], [8.792, 3.213, 5.356], [6.974, 1.133, 5.166], [3.301, 1.864, 11.213], [6.045, 9.573, 6.512], [4.226, 0.572, 11.538], [5.433, 1.809, 7.054], [8.686, 4.574, 6.302], [9.867, 0.773, 11.871], [8.493, -0.086, 11.999], [1.25, 4.472, 11.08], [1.196, 0.878, 8.307], [8.872, 8.92, 11.549], [10.424, 8.464, 5.884], [7.963, 1.899, 20.991], [4.498, 7.096, 20.976], [0.984, 1.884, 21.004], [4.442, 5.822, 19.244], [9.714, 0.493, 22.852], [2.717, 3.317, 20.555], [0.919, 7.164, 21.074], [9.608, 4.451, 18.762], [8.098, 0.542, 19.278], [9.722, 3.258, 20.523], [9.76, 8.374, 20.506], [6.346, 8.486, 20.567], [6.214, 4.272, 24.24], [3.624, 9.109, 14.857], [4.465, 8.224, 24.605], [10.219, 0.58, 14.977], [4.466, 6.856, 23.134], [1.243, 0.945, 17.297], [2.71, 3.022, 22.654], [6.214, 5.74, 22.846], [9.717, 3.022, 22.658], [9.714, 4.271, 24.243], [2.712, 0.493, 22.849], [0.851, 0.544, 19.365], [4.461, 2.975, 24.605], [0.967, 8.221, 24.606], [3.384, 4.261, 15.751], [9.713, 5.741, 22.85], [0.928, 9.615, 20.795], [0.966, 2.974, 24.617], [0.963, 0.164, 24.667], [7.964, 0.167, 24.666], [6.166, 1.844, 15.056], [7.96, 5.419, 24.664], [6.221, 3.02, 22.657], [4.465, 0.165, 24.659], [4.416, 1.797, 20.897], [4.464, 1.606, 23.134], [6.221, 8.269, 22.651], [8.33, 1.261, 14.849], [0.963, 6.856, 23.132], [0.963, 5.418, 24.664], [7.965, 6.858, 23.132], [2.543, 2.834, 17.043], [2.61, 6.868, 19.16], [2.999, 4.38, 18.629], [2.683, 9.844, 19.083], [1.024, 4.393, 20.372], [9.714, 9.518, 24.238], [2.597, 8.294, 20.572], [2.65, 1.89, 19.058], [1.645, 6.43, 16.692], [2.716, 5.742, 22.85], [6.216, 9.521, 24.236], [9.716, 8.27, 22.65], [2.384, 1.674, 15.19], [6.321, 3.42, 20.546], [7.958, 7.193, 20.909], [0.963, 1.609, 23.141], [7.966, 1.61, 23.139], [2.713, 9.517, 24.236], [7.969, 2.976, 24.616], [6.543, 2.05, 18.994], [8.004, 9.714, 20.807], [2.713, 4.27, 24.241], [6.218, 0.492, 22.847], [5.308, 1.171, 12.648], [4.466, 5.418, 24.667], [7.967, 8.224, 24.608], [1.102, 5.477, 18.533], [2.713, 8.269, 22.649], [4.539, 9.639, 20.727], [8.377, 5.562, 16.674], [4.58, 2.156, 17.156], [9.558, 4.767, 15.414], [9.014, 3.012, 15.73], [8.013, 4.466, 20.638], [9.726, 1.829, 19.117], [4.437, 4.396, 20.806], [5.957, 3.99, 13.42], [1.997, 7.931, 13.14], [5.695, 8.546, 17.247], [5.824, 7.391, 18.853], [6.4, 2.623, 17.12], [6.527, 9.709, 18.775], [9.933, 6.925, 18.912], [8.287, 5.801, 18.771], [8.365, 4.983, 13.883], [9.732, 9.797, 18.925], [7.937, -0.13, 13.497], [6.055, 4.591, 18.854], [0.952, 3.951, 17.157], [4.24, 0.503, 19.388], [3.188, 6.151, 15.692], [4.854, 2.52, 13.905], [1.414, 0.11, 15.6]]}, "run_times": ["melt and quench of 2 cells with the learned potential PET-MAD, 64 runs (168 atoms): 2,813 to 6,024 s each on 4 vCPUs (AMD EPYC, Intel Xeon).", "r²SCAN relaxation, 128 runs (168 atoms): 122 to 810 s each on 16 vCPUs (AMD EPYC, Intel Xeon).", "HSE06 single point, 4 runs (168 atoms): 427 to 714 s each on 16 vCPUs (AMD EPYC, Intel Xeon)."]}